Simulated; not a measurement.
{"formula": "Cu2O3", "space_group": "Fdd2", "property": "lattice thermal conductivity", "of": {"temperature_K": 600}, "method": {"name": "the phonons' Boltzmann equation with three-phonon, four-phonon and isotope scattering, and wave-like tunnelling between branches, on forces from r²SCAN", "program": "The DFT code, phono3py 4.13 and FourPhonon 1.3, with our own scripts for the force constants", "known_error": "In our test of r²SCAN near 300 K on 44 crystals that are bonded in three dimensions, it lay typically 13% above single crystals' measured values and 50% above polycrystals', and one in ten was off by a factor of 2."}, "notes": ["The conductivity is a mean over directions, for the perfect lattice as it is at 0 K, whether or not that survives to this temperature.", "The force constants were fitted to the forces in 142 randomly displaced supercells, with Born charges found by perturbation theory with r²SCAN.", "The strongest bonds set the cubic forces' share, which says little of a loosely held atom.", "The carriers' medians are weighted by the heat that each mode carries, and that of the free path needn't be the product of the other two. These medians follow whichever modes still carry the heat, so more scattering can raise them.", "The carriers' speed along a direction is only its part that way, and the figures that name no direction are of the mean.", "Branches are counted from the lowest at each wavevector.", "The phonons' mesh has 780 wavevectors, and a listed mode's share of the heat is that of all its equivalent wavevectors together. The modes nearest Γ also stand for the longer waves that the mesh misses, so their shares, and those of the lowest frequencies, depend on the mesh.", "Tunnelling between branches is in the conductivity, and is left out of the shares of the heat and of the medians.", "An element's sites are numbered in the order in which the structure lists them.", "Wavevectors q are in the reciprocal axes of the conventional cell."], "caution": "The crystal's structure or ground state is in some doubt; see the notes after the results.", "structure": {"cell": {"a": 9.577, "b": 11.875, "c": 3.446}, "sites": [["Cu", "16b", 0.1165, 0.2031, 0], ["O", "8a", 0, 0, 0.0763], ["O", "16b", 0.018, 0.3318, 0.1223]], "relaxed_in": "r²SCAN", "starting_structure": "a calculated one from the Alexandria database"}, "values": {"conductivity_W_per_m_K": 12, "conductivity_by_axis_W_per_m_K": {"a": 16, "b": 13, "c": 6.9}, "isotopically_pure_conductivity_W_per_m_K": 12, "conductivity_in_100_nm_grains_W_per_m_K": 8.0, "conductivity_by_axis_within_one_100_nm_grain_W_per_m_K": {"a": 11, "b": 8.0, "c": 4.8}, "frequency_below_which_heat_is_carried_in_100_nm_grains_cm-1": {"50%": 102, "90%": 215}, "percent_of_heat_by_the_lowest_three_branches_in_100_nm_grains": 72, "lattice_thermal_diffusivity_mm2_per_s": 3.1, "isochoric_heat_capacity_MJ_per_m3_K": 3.88, "heat_carriers": {"median_free_path_nm": 36, "median_speed_km_per_s": 3.3, "median_lifetime_ps": 9.4, "percent_of_heat_capacity_that_carries_half_the_heat": 1.2}, "heat_carriers_along_the_best_direction": {"median_speed_km_per_s": 2.5, "median_lifetime_ps": 8.2, "percent_of_heat_capacity_that_carries_half_the_heat": 1.1}, "heat_carriers_along_the_worst_direction": {"median_speed_km_per_s": 2.0, "median_lifetime_ps": 9.6, "percent_of_heat_capacity_that_carries_half_the_heat": 0.68}, "frequency_below_which_heat_is_carried_cm-1": {"50%": 86, "90%": 177}, "percent_of_heat_by_frequency_cm-1": {"0 to 50": 21, "50 to 75": 20, "75 to 100": 21, "100 to 125": 14, "125 to 150": 10, "150 to 175": 5, "175 to 200": 2, "200 to 225": 2, "225 to 250": 1, "over 250": 5}, "percent_of_heat_by_branch": {"1": 25, "2": 26, "3": 29, "4": 7, "5": 3, "6": 1, "7 to 30": 10}, "modes_that_carry_the_most_heat": [{"branch": 3, "at": "q = (0, 1/3, 0)", "equivalent_wavevectors": 2, "frequency_cm-1": 63, "speed_km_per_s": 6.6, "lifetime_ps": 28, "percent_of_heat": 2.5}, {"branch": 3, "at": "q = (1/5, 0, 0)", "equivalent_wavevectors": 2, "frequency_cm-1": 47, "speed_km_per_s": 6.7, "lifetime_ps": 40, "percent_of_heat": 2.5}, {"branch": 3, "at": "q = (1/5, 1/3, 1/13)", "equivalent_wavevectors": 8, "frequency_cm-1": 87, "speed_km_per_s": 5.8, "lifetime_ps": 12, "percent_of_heat": 2.2}, {"branch": 2, "at": "q = (1/5, 1/3, 1/13)", "equivalent_wavevectors": 8, "frequency_cm-1": 53, "speed_km_per_s": 3.9, "lifetime_ps": 23, "percent_of_heat": 1.9}, {"branch": 3, "at": "q = (1/5, 0, 1/13)", "equivalent_wavevectors": 4, "frequency_cm-1": 55, "speed_km_per_s": 5.8, "lifetime_ps": 22, "percent_of_heat": 1.9}, {"branch": 3, "at": "q = (0, 1/3, 1/13)", "equivalent_wavevectors": 4, "frequency_cm-1": 78, "speed_km_per_s": 6.1, "lifetime_ps": 16, "percent_of_heat": 1.9}, {"branch": 2, "at": "q = (1/5, 1/3, 0)", "equivalent_wavevectors": 4, "frequency_cm-1": 47, "speed_km_per_s": 4.0, "lifetime_ps": 37, "percent_of_heat": 1.8}, {"branch": 3, "at": "q = (1/5, 1/3, 0)", "equivalent_wavevectors": 4, "frequency_cm-1": 78, "speed_km_per_s": 6.4, "lifetime_ps": 14, "percent_of_heat": 1.8}], "heat_capacity_weighted_anharmonic_linewidth_percent_of_frequency": 1.4, "cubic_forces_at_classical_thermal_displacements_percent_of_harmonic": 22, "four_phonon_percent_of_heat_carrying_phonons_scattering": 9, "tunnelling_percent_of_conductivity": 4}, "ground_state": {"method": "r²SCAN", "program": "dft", "energy_above_hull_meV_per_atom": 73, "magnetic_order": "none"}, "notes_on_the_results": {"notes": ["The conductivity would be 10% higher without four-phonon scattering, and 3% higher in the relaxation-time approximation.", "Our own correction for the longest sound waves, which phono3py's mesh samples poorly, gives 11% of the conductivity.", "The grains' walls are taken to scatter every phonon. The conductivity in grains includes 0.45 W/(m K) of tunnelling, which was calculated again with the walls' scattering added to the modes' widths. The values by axis within one grain include tunnelling.", "Tunnelling isn't calculated again for the mean values without four-phonon scattering and with one isotope of each element, but is held at 0.45 W/(m K).", "By the fitted force constants, the lowest optical mode at Γ is 155 cm⁻¹, moving the atoms mostly along c, with 92% of its kinetic energy on Cu; and the lowest mode of the waves that double the cell, at the zone-boundary point q = (1, 0, 0), is 91 cm⁻¹, moving the atoms mostly along c, with 73% of its kinetic energy on Cu and 27% on O (20% on O2). A mode can be low because its atoms are heavy, so these shares needn't show which atom is held most loosely.", "A separate calculation of its harmonic spectrum, by frozen waves, found no imaginary mode at its own wavevectors.", "The remaining notes are on the crystal's structure and ground state.", "In r²SCAN, a gap as narrow as this crystal's is often half the real one, or less."]}, "run_times": {"this_property": ["Drawing of randomly displaced supercells: 3 s on 4 vCPUs (Intel Xeon).", "r²SCAN single point, 146 runs: from 9 s (30 atoms, 60 k-points) to 83 s (50 atoms, 126 k-points) on 16 vCPUs (AMD EPYC), summing to 56 min.", "r²SCAN DFPT permittivity and Born charges with their ground state (10 atoms, 384 k-points, further k-points of its own for the field's response): 31 s on 16 vCPUs (AMD EPYC).", "phono3py and FourPhonon, phonon Boltzmann transport with three-phonon scattering and randomly sampled four-phonon processes, after a fit of force constants to given forces (10 atoms, 780 three-phonon q-points): 3.0 min on 16 vCPUs (AMD EPYC).", "Together these used 16 vCPU-hours."]}}